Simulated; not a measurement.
{"formula": "VP4O12", "space_group": "C2/c", "property": "magnetic ordering temperature, exchange couplings and magnons", "method": {"name": "r²SCAN+U (U = 1 eV on V) fit to collinear orders' energies, with a classical Monte Carlo", "program": "The DFT code and UppASD 6.0.2", "known_error": "On oxides and fluorides with a U it was mostly too low, and came within a quarter of the measured ordering temperature for 7 of 9 in our first test but only 1 of 11 in a second, where it gave 0.1 to 2 times the measured one, and it was far too high for a ferromagnetic iodide."}, "notes": ["These values belong to the calculated collinear order, which may well not be the real one, and another order would have others.", "The couplings are from the energies of collinear orders, with the relaxed crystal held. 15 runs were made, in cells of up to 68 atoms. The k-meshes have 12 to 24 points.", "The Curie–Weiss temperature is much rougher than an ordering temperature, and can have the wrong sign where couplings compete.", "A coupling's neighbours are the number of such pairs that an atom of its first site has, on average.", "With the same couplings, quantum spins S would have mean-field and Curie–Weiss temperatures (S + 1)/S times as large as these classical ones.", "With a U the couplings and magnons may still be too strong. Classical spins order too low, which can hide that in the temperature.", "The remaining notes are on the crystal's structure and ground state.", "r²SCAN+U can choose the wrong magnetic order, or give one to a crystal that really has none.", "A U can give moments to a compound with one d electron that really has none, as it does the metal SrVO₃, and VO₂, whose ions really pair."], "caution": "The crystal's structure or ground state is in some doubt; see the notes after the results.", "values": {"curie_temperature_K": 1.8, "mean_field_temperature_K": 6.2, "curie_weiss_temperature_K": 6.2, "model_keeps_the_order": true, "magnon_bandwidth_meV": 6.5, "spin_wave_stiffness_meV_Å2": 4.7, "exchange_stiffness_pJ_per_m": 0.01, "mean_spins_with_what_they_induce_μB": {"V": 1.0}, "chief_couplings": [{"pair": "V–V", "distance_Å": 5.3, "neighbours": 2, "J_meV": 0.77}, {"pair": "V–V", "distance_Å": 6.7, "neighbours": 2, "J_meV": 0.01}, {"pair": "V–V", "distance_Å": 6.87, "neighbours": 4, "J_meV": 0.02}, {"pair": "V–V", "distance_Å": 6.98, "neighbours": 2, "J_meV": -0.01}, {"pair": "V–V", "distance_Å": 9.29, "neighbours": 2, "J_meV": -0.01}]}, "structure": {"cell": {"a": 8.025, "b": 11.164, "c": 9.288, "beta": 92.85}, "sites": [["V", "4e", 0, 0.1146, 0.25], ["P", "8f", 0.0516, 0.3268, 0.0371], ["P", "8f", 0.2399, 0.0376, 0.528], ["O", "8f", -0.0137, 0.2875, 0.6093], ["O", "8f", 0.1093, 0.2381, 0.1543], ["O", "8f", 0.1016, 0.4018, 0.3963], ["O", "8f", 0.1303, 0.0005, 0.6471], ["O", "8f", 0.162, 0.118, 0.4139], ["O", "8f", 0.1974, 0.425, 0.0554]], "relaxed_in": "r²SCAN+U (U = 1 eV on V)", "starting_structure": "a calculated one from the Materials Project"}, "ground_state": {"method": "r²SCAN+U", "program": "dft", "energy_above_hull_meV_per_atom": 38, "magnetic_order": "ferromagnetic", "kind_of_order_is_decided_in_this_method": false}, "notes_on_the_results": {"notes": ["They are fitted to E = −Σ J e·e over pairs of unit vectors, so a positive J favours parallel spins. There are 6 couplings, out to 9.3 Å, which take in those of longer bonds. Of the couplings, 1 is too small to tell from none, and taken as none. The fit misses the energies by 0.00 meV per spin, where those energies span 1.6 meV per spin.", "All of one atom's couplings add up to: V +1.61 meV.", "In the model this order is stable against every small turn, so no spiral, canting or other order lies lower.", "The magnons are from linear spin-wave theory without anisotropy. Their stiffness is the geometric mean of three principal values that run from 1.3 to 31 meV Å².", "The remaining notes are on the crystal's structure and ground state.", "Another structure of this formula, one from the Materials Project in space group Pbcn, lies 19 meV per atom below the crystal.", "The magnetic order is undecided, since the lowest states are too close to rank with confidence."]}, "run_times": {"this_property": ["r²SCAN+U single point, 15 runs (spin-polarised): from 13 s (34 atoms, 24 k-points) to 41 s (68 atoms, 12 k-points) on 16 vCPUs (Intel Xeon), summing to 6.2 min.", "UppASD, classical Heisenberg Monte Carlo temperature scan with the model's ground state and spin waves (2 spins and 12 couplings per cell, supercells of some thousands of spins): 21 s on 16 vCPUs (AMD EPYC).", "Together these used 1.8 vCPU-hours."]}}